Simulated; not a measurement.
{"formula": "Bi2WO6", "space_group": "Aea2", "property": "Pockels effect", "method": {"name": "r²SCAN perturbation theory for χ⁽²⁾, the Raman tensors, the Born charges and the vibrations at Γ, in a clamped cell at 0 K and at low optical frequency", "program": "The DFT code, with our own scripts for combining those by Veithen, Gonze and Ghosez's formula", "known_error": "In our tests of χ⁽²⁾, from which the electrons' part follows, on 17 crystals with gaps over 1.5 eV in r²SCAN, a main entry was typically 15% from the one measured with infrared light and at worst 3 times it, in NaNO₂, and small entries were far rougher."}, "notes": ["The electrons' response keeps r²SCAN's own gap, which is about 2.5 eV on its k-mesh, though a mesh can miss the band edges. The electrons' part of r doesn't rest on the vibrations, and is given for its own best directions.", "Where a cation has a lone pair, as Pb, Bi and Sn can, r²SCAN can greatly overstate the polar distortion, as it did in PbTiO₃ and Sn₂P₂S₆.", "The tests that give the known error had no compound of Bi.", "The values leave out spin–orbit coupling."], "structure": {"cell": {"a": 5.496, "b": 16.562, "c": 5.518}, "sites": [["Bi", "8b", 0.0246, 0.1733, 0], ["W", "4a", 0, 0, 0.463], ["O", "8b", 0.0774, 0.1071, 0.3889], ["O", "8b", 0.2341, 0.2494, 0.7131], ["O", "8b", 0.2434, 0.4795, 0.1703]], "relaxed_in": "r²SCAN", "starting_structure": "a calculated one from the Materials Project"}, "values": {"largest_r_pm_per_V": null, "largest_n3r_pm_per_V": null, "largest_n3r_over_the_permittivity_along_the_field_pm_per_V": null, "largest_electrons_part_pm_per_V": 1.26, "refractive_indices_for_light_polarised": {"along a": 2.392, "along b": 2.396, "along c": 2.349}}, "ground_state": {"method": "r²SCAN", "program": "dft", "energy_above_hull_meV_per_atom": 0, "magnetic_order": "none"}, "notes_on_the_results": {"notes": ["No r is given. A vibration at Γ is imaginary, at 33i cm⁻¹, so in r²SCAN the crystal would distort, unless zero-point motion or heat holds it. The ions' response is given only at a minimum. That vibration's kinetic energy is 94% O. Moving the atoms along the vibration at 33i cm⁻¹ would lower the space group to Pc.", "The remaining notes are on the crystal's structure and ground state.", "Without spin–orbit coupling, a wide gap in r²SCAN of an oxide of Bi is typically within about 10% of the measured edge of absorption."]}, "run_times": {"this_property": ["r²SCAN DFPT Raman tensors and χ⁽²⁾ with their ground state (18 atoms, 80 k-points, 6×6×6 k-mesh for the field's response in a reduced basis): 35 min on 16 vCPUs (AMD EPYC).", "r²SCAN DFPT Γ-point phonons, permittivity and Born charges with their ground state (18 atoms, 75 k-points, 144-point k-mesh for the field's response in a reduced basis): 8.1 min on 16 vCPUs (AMD EPYC).", "Together these used 11 vCPU-hours."]}}